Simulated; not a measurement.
{"title": "Later ligand exchange, on hydroxylated hexagonal La₂O₃(0001), with 10.0 OH per nm²: first ZrCp(NMe₂)₃ binds at O–H and loses NMe₂ as HNMe₂; and in this step the grafted group loses NMe₂ as HNMe₂ to another O–H", "sort": "later ligand exchange", "process": "Steps of this sort occur in a precursor's half-cycle of atomic layer deposition. These molecules and this surface are one of many combinations that were calculated for comparison, and need not be a working process.", "equation": "O–H* + O–Zr(C₅H₅)(NMe₂)₂* → (O)₂Zr(C₅H₅)(NMe₂)* + HNMe₂", "notation": "A star marks what is bound to the surface. The atoms before a grafted atom count the surface's hydrogens that its ligands have taken, and it may be bonded to more. Cp is cyclopentadienyl and NMe₂ is dimethylamido.", "surface": "hydroxylated hexagonal La₂O₃(0001), with 10.0 OH per nm², carrying the product of O–H* + ZrCp(NMe₂)₃ → O–Zr(C₅H₅)(NMe₂)₂* + HNMe₂. Its Zr atom is bonded to one O and one OH of the face's own", "molecules": ["ZrCp(NMe₂)₃, (cyclopentadienyl)tris(dimethylamido)zirconium", "HNMe₂, dimethylamine"], "series": [{"series": "on several surfaces: first ZrCp(NMe₂)₃ binds at X–H and loses NMe₂ as HNMe₂; and in this step the grafted group loses NMe₂ as HNMe₂ to another X–H", "what_changes": "the surface", "here": "hydroxylated hexagonal La₂O₃(0001), with 10.0 OH per nm²"}, {"series": "on hydroxylated hexagonal La₂O₃(0001), with 10.0 OH per nm²: first M(C₅H₅)(NMe₂)₃ binds at O–H and loses NMe₂ as HNMe₂; and in this step the grafted group loses NMe₂ as HNMe₂ to another O–H", "what_changes": "the central atom M", "here": "Zr"}, {"series": "on hydroxylated hexagonal La₂O₃(0001), with 10.0 OH per nm²: first a precursor of Zr binds at O–H and loses NMe₂ as HNMe₂; and in this step the grafted group loses NMe₂ as HNMe₂ to another O–H", "what_changes": "the rest of the precursor", "here": "ZrCp(NMe₂)₃"}, {"series": "on hydroxylated hexagonal La₂O₃(0001), with 10.0 OH per nm²: ZrCp(NMe₂)₃ loses one NMe₂ after another, the first as it arrives from the gas", "what_changes": "the number of ligands already lost", "here": 1}], "method": {"slab": "The slab was cut from the bulk crystal, with 2 layers of five planes, of which the lowest is held. Water was split on it, at places that were sought with the learned potential PET-MAD and ranked in r²SCAN+rVV10. Its top layer is an oxyhydroxide, with one OH in twelve buried. Its back is bare and relaxed. The cell has r²SCAN+rVV10's own lattice constants. The ending has many forms. This is the lowest that a search found in this cell, and an adsorbate may bring about a lower one. For this record DFT relaxed all but the 45 held atoms of the slab's 136 (La₃₆ZrC₉H₂₈N₂O₆₀), in a periodic cell of 11.79 by 11.79 Å at 120° (1.20 nm²) that is 30 Å high.", "dft": "Plane-wave PAW DFT in our DFT code, with a cutoff of 540 eV (around which the plane waves fade out), the Γ point alone, Gaussian smearing of 0.01 eV and a dipole correction. Each gas is one molecule in a box, at the same cutoff. Structures were converged on r²SCAN+rVV10's own forces, to 0.03 eV/Å unless a doubt says otherwise, by our optimiser, in which a learned potential only chooses the next point. Each energy is then a single point with a search for lower electronic states, magnetic ones included. The values in HSE06-D3(BJ), rev-vdW-DF2, RPBE and ωB97M-V are such single points on r²SCAN+rVV10's structures, and not those methods' own minima or saddles. RPBE has no dispersion term, so can put a state that dispersion binds, as it does a large adsorbed molecule, far too high.", "search": "Paths were searched with the potential PET-MAD (PET-MAD-S 1.6, learned from r²SCAN without spin), with D3(BJ) added. From 18 choices of reacting atoms it relaxed 224 poses with the bonds half made, tried to climb from 32 of them to saddles, and drove the bonds from 20 other starts, and found 46 paths, repeats included. The choices were of these sorts: at an OH bonded to two La and one Zr, with that group's own hydrogen; at an OH bonded to three La, with that group's own hydrogen; at an OH bonded to two La and one Zr, with the proton of a neighbour, an OH bonded to three La; at an OH bonded to three La, with the proton of a neighbour, an OH bonded to three La. A second learned potential made 181 further searches for saddles. 6 of the lowest paths were then tried in DFT. The record gives one that runs downhill from the gas if there is one, and otherwise the lowest, preferring those without side reactions. Each saddle has a negative curvature in DFT, and was followed down on both sides. A lower path, or another reaction altogether, may exist.", "zero_point_terms": "They are harmonic, from the vibrations of 16 atoms at and around the reacting bonds, with all the others held. Each is for r²SCAN+rVV10's own states, and needn't suit a method whose value is between others.", "warnings": "The optimiser's points go through the program's interface for dynamics, which can warn of a trajectory's energy whenever the search jumps to an unrelated structure. A real change of electronic state at a given structure shows against its single point, and is then listed as a doubt."}, "known_errors": ["This sort of step missed our check against measurements. Against 4 measured apparent activation energies, of silanes with silica's OH and of water with Al–CH₃, with zero-point terms added, r²SCAN+rVV10 was off by 0.27 eV on average (31% of their mean size), and too low in 2. On the same structures the error was 0.26 eV (30%) in HSE06-D3(BJ), 0.28 eV (33%) in rev-vdW-DF2, 0.48 eV (56%) in RPBE. Of 5 differences over 0.3 eV between those cases, r²SCAN+rVV10 had the right sign in 3, and was off by 0.45 eV (55%) on average. One reference was measured in supercritical CO₂, and one is our slope through two measured rates. No barrier of a metal precursor, or on a nitride, was checked. As a rough test of energies, one molecule's ligand exchanges in r²SCAN+rVV10 released this share of a whole cycle's measured heat, which includes the film's condensation: 72% for Al₂O₃.", "In 97 random steps of this kind, searched with one potential, a second search with twice the tries found a path more than 0.1 eV lower, or one with no barrier, in 16, where barriers averaged 0.9 eV. Three slower ones hadn't ended, and neither search can find a mechanism that wasn't among its routes.", "On our structures, mostly of non-metals, VASP's single points repeated 133 of r²SCAN+rVV10's barriers to 0.008 eV on average (1% of their mean size), and 159 reaction energies to 0.012 eV (1%). A finer k-mesh moved such values by under 0.01 eV on average (under 1%), and by 0.17 eV at most.", "Energies are electronic ones, extrapolated to no smearing, with no zero-point, thermal or entropy terms and no spin–orbit coupling. They hold for this slab and coverage, and the slab's size wasn't varied for this case."], "doubts": ["Some of these results are doubtful; see the notes after them."], "reacting_bonds": {"site_and_mechanism": "at an OH bonded to three La, with that group's own hydrogen", "bonds_to_form": ["H98–N129", "Zr108–O90"], "bonds_to_break": ["O90–H98"], "bonds_free_to_break_or_stay": ["Zr108–N129"]}, "outcome": "One saddle was found on the path. The path's largest rise is from the path's end to the products apart.", "values": [{"quantity": "barrier", "definition": "The energy of the saddle less that of the path's start. In RPBE, another of the path's saddles or minima gives a larger value, which is the one given.", "eV": {"r²SCAN+rVV10": 0.21, "HSE06-D3(BJ)": 0.27, "rev-vdW-DF2": 0.18, "RPBE": 0.46, "ωB97M-V": 0.32}, "agreement": "The slab's 4 methods with dispersion span 0.14 eV, or 67% of r²SCAN+rVV10's value.", "zero_point_term_to_add_eV": {"r²SCAN+rVV10": -0.09}}, {"quantity": "reverse barrier", "definition": "The energy of the saddle less that of the path's end.", "eV": {"r²SCAN+rVV10": 0.41, "HSE06-D3(BJ)": 0.41, "rev-vdW-DF2": 0.4, "RPBE": 0.48, "ωB97M-V": 0.46}, "agreement": "The slab's 4 methods with dispersion span 0.06 eV, or 15% of r²SCAN+rVV10's value.", "zero_point_term_to_add_eV": {"r²SCAN+rVV10": -0.16}}, {"quantity": "largest rise", "definition": "Each method's own largest rise from one state to a later one, between the reactants and the products, among the states that it calculated. In r²SCAN+rVV10 it's from the path's end to the products apart.", "eV": {"r²SCAN+rVV10": 0.71, "HSE06-D3(BJ)": 0.65, "rev-vdW-DF2": 0.56, "RPBE": 0.46, "ωB97M-V": 0.77}, "agreement": "The slab's 4 methods with dispersion span 0.21 eV, or 30% of r²SCAN+rVV10's value.", "zero_point_term_to_add_eV": {"r²SCAN+rVV10": -0.06}}, {"quantity": "reaction energy", "definition": "The energy of the products apart less that of the surface before the step. It's negative where the step releases energy. The surface after was relaxed from this path's end, and may not be in its lowest form.", "eV": {"r²SCAN+rVV10": 0.46, "HSE06-D3(BJ)": 0.45, "rev-vdW-DF2": 0.3, "RPBE": -0.53, "ωB97M-V": 0.59}, "agreement": "The slab's 4 methods with dispersion agree on the sign, and span 0.29 eV, or 63% of r²SCAN+rVV10's value. RPBE, without dispersion, has the opposite sign to r²SCAN+rVV10.", "zero_point_term_to_add_eV": {"r²SCAN+rVV10": 0.0}}, {"quantity": "reaction energy to the lowest product found", "definition": "The same equation's energy, to the lowest product of a separate search over sites and conformers, which a learned potential proposed and DFT relaxed. No path to that product was calculated. This case's series take this value. Its route or site, before it relaxed: with the Zr set on two O of the face's, in a search over the places beside its anchor. In it O88 is bonded to Zr108, La76 and La80; O100 is bonded to H103, Zr108, La80 and La78.", "eV": {"r²SCAN+rVV10": -0.08, "HSE06-D3(BJ)": -0.07, "rev-vdW-DF2": -0.18, "RPBE": -1.07, "ωB97M-V": -0.08}, "agreement": "The slab's 4 methods with dispersion agree on the sign, and span 0.11 eV. RPBE, without dispersion, has the same sign as r²SCAN+rVV10."}, {"quantity": "reaction energy before anything leaves", "definition": "The energy of the path's end less that of the surface before the step.", "eV": {"r²SCAN+rVV10": -0.25, "HSE06-D3(BJ)": -0.21, "rev-vdW-DF2": -0.26, "RPBE": -0.01, "ωB97M-V": -0.18}, "agreement": "The slab's 4 methods with dispersion agree on the sign, and span 0.08 eV, or 32% of r²SCAN+rVV10's value.", "zero_point_term_to_add_eV": {"r²SCAN+rVV10": 0.06}}, {"quantity": "desorption energy of what leaves", "definition": "The energy of the products apart less that of the path's end. It includes the surface's relaxation afterwards, and no barrier to it was searched for.", "eV": {"r²SCAN+rVV10": 0.71, "HSE06-D3(BJ)": 0.65, "rev-vdW-DF2": 0.56, "RPBE": -0.52, "ωB97M-V": 0.77}, "agreement": "The slab's 4 methods with dispersion agree on the sign, and span 0.21 eV, or 30% of r²SCAN+rVV10's value. RPBE, without dispersion, has the opposite sign to r²SCAN+rVV10.", "zero_point_term_to_add_eV": {"r²SCAN+rVV10": -0.06}}], "rate_constants": {"about": "log₁₀ of rates in s⁻¹ over one saddle at one site, by harmonic transition-state theory. Each takes its method's energies, and r²SCAN+rVV10's quantum vibrations of the atoms that the zero-point terms cover, with those under 50 cm⁻¹ raised to that. The spread is that of the methods with dispersion. It isn't the whole error, since tunnelling, other paths, anharmonic motion and the other atoms' entropy are left out. None is given where a barrier is too low for the theory, or from a molecule that the method binds by under 3kT. They haven't been checked against measurements, and aren't rates of growth or etching.", "tables": [{"of": "From the path's start over the saddle. In RPBE another saddle or minimum gives a larger rise, so there the step is probably slower. The products lie above this saddle, so the whole step can be far slower.", "rates": [{"celsius": 100, "log10_per_second": {"r²SCAN+rVV10": 11.1, "HSE06-D3(BJ)": 10.3, "rev-vdW-DF2": 11.5, "RPBE": 10.5, "ωB97M-V": 9.7}, "spread_in_decades": 1.8}, {"celsius": 200, "log10_per_second": {"r²SCAN+rVV10": 11.5, "HSE06-D3(BJ)": 10.8, "rev-vdW-DF2": 11.8, "RPBE": 11.0, "ωB97M-V": 10.4}, "spread_in_decades": 1.4}, {"celsius": 300, "log10_per_second": {"r²SCAN+rVV10": 11.8, "HSE06-D3(BJ)": 11.2, "rev-vdW-DF2": 12.0, "RPBE": 11.4, "ωB97M-V": 10.8}, "spread_in_decades": 1.2}, {"celsius": 400, "log10_per_second": {"r²SCAN+rVV10": 11.9, "HSE06-D3(BJ)": 11.5, "rev-vdW-DF2": 12.2, "RPBE": 11.6, "ωB97M-V": 11.2}, "spread_in_decades": 1.0}]}, {"of": "Backwards from the path's end over the saddle. The molecule can desorb instead, so this doesn't rank gases by how readily they react.", "rates": [{"celsius": 100, "log10_per_second": {"r²SCAN+rVV10": 8.8, "HSE06-D3(BJ)": 8.7, "rev-vdW-DF2": 8.9, "RPBE": null, "ωB97M-V": 8.0}, "spread_in_decades": 0.9}, {"celsius": 200, "log10_per_second": {"r²SCAN+rVV10": 9.6, "HSE06-D3(BJ)": 9.5, "rev-vdW-DF2": 9.6, "RPBE": null, "ωB97M-V": 9.0}, "spread_in_decades": 0.6}, {"celsius": 300, "log10_per_second": {"r²SCAN+rVV10": 10.0, "HSE06-D3(BJ)": 10.0, "rev-vdW-DF2": 10.1, "RPBE": null, "ωB97M-V": 9.6}, "spread_in_decades": 0.5}, {"celsius": 400, "log10_per_second": {"r²SCAN+rVV10": 10.4, "HSE06-D3(BJ)": 10.3, "rev-vdW-DF2": 10.4, "RPBE": null, "ωB97M-V": 10.0}, "spread_in_decades": 0.4}]}]}, "states": {"about": "All of these are r²SCAN+rVV10's, unless a key names another method. An atom's number is its place in the cell, and a bonded neighbour is any atom within about 1.3 times the sum of the covalent radii, which at a saddle can be a mere contact. Energies count from the surface before the step, with any arriving gas far away. An imaginary wavenumber is from DFT's curvature along a direction that the optimiser's model gave, so its size is a lower limit. Stiff vibrations are the harmonic ones above 1300 cm⁻¹, of the atoms around the reacting bonds alone. A slab's gap and edges are those of the whole thin slab at its k-points, surface states and underside included, so they aren't the material's own. Where a molecule has no bound empty level, its LUMO is a state of its box. The dipole is the whole cell's, and is positive where its positive end is on top.", "in_order": [{"state": "the surface before the step", "is": "a minimum", "energy_eV": 0.0, "lengths_Å": {"H98–N129": 3.1, "Zr108–O90": 3.6, "O90–H98": 0.98, "Zr108–N129": 2.2}, "bonded_neighbours_Å": {"O90": "H98 0.98, La78 2.50, La73 2.50, La81 2.58", "H98": "O90 0.98", "Zr108": "O93 1.93, O100 2.26, N120 2.18, N129 2.20, C113 2.58, C109 2.58, C110 2.63, C112 2.64, C111 2.67", "N129": "C128 1.44, C130 1.45, Zr108 2.20"}, "bader_charges_e": {"O90": -1.32, "H98": 0.56, "Zr108": 2.43, "N129": -1.23}, "gap_eV": {"r²SCAN+rVV10": 3.35, "HSE06-D3(BJ)": 4.02}, "band_edges_from_the_vacuum_eV": {"r²SCAN+rVV10": {"highest_filled": -4.64, "lowest_empty": -1.29}, "HSE06-D3(BJ)": {"highest_filled": -5.19, "lowest_empty": -1.17}}, "dipole_e_Å": 0.29}, {"state": "the path's start", "is": "a minimum", "energy_eV": -0.06, "lengths_Å": {"H98–N129": 1.81, "Zr108–O90": 3.23, "O90–H98": 0.99, "Zr108–N129": 2.22}, "bonded_neighbours_Å": {"O90": "H98 0.99, La78 2.44, La73 2.50, La81 2.59", "H98": "O90 0.99", "Zr108": "O93 1.98, O100 2.20, N120 2.18, N129 2.22, C112 2.56, C113 2.59, C111 2.59, C110 2.61, C109 2.61", "N129": "C130 1.45, C128 1.45, Zr108 2.22"}, "bader_charges_e": {"O90": -1.35, "H98": 0.57, "Zr108": 2.44, "N129": -1.22}, "gap_eV": {"r²SCAN+rVV10": 3.34, "HSE06-D3(BJ)": 4.15}, "dipole_e_Å": 0.28, "other_bonds_since_the_reactants": "O65–La81, La74–O100, La75–O86, La78–O89, La80–O86 and La81–O93 formed, and O65–La75, La74–O86, La77–O89, La78–O93, La80–O100 and La81–O86 parted"}, {"state": "the saddle", "is": "a saddle", "energy_eV": 0.15, "lengths_Å": {"H98–N129": 1.27, "Zr108–O90": 2.91, "O90–H98": 1.25, "Zr108–N129": 2.37}, "angles_deg": {"O90–H98–N129": 165, "Zr108–N129–H98": 78, "H98–O90–Zr108": 56, "N129–Zr108–O90": 55}, "imaginary_wavenumber_per_cm": 938, "bonded_neighbours_Å": {"O90": "H98 1.25, La78 2.41, La81 2.54, La73 2.55", "H98": "O90 1.25, N129 1.27", "Zr108": "O93 1.95, O100 2.18, N120 2.17, N129 2.37, C113 2.57, C112 2.57, C109 2.59, C111 2.60, C110 2.61", "N129": "H98 1.27, C130 1.45, C128 1.46, Zr108 2.37"}, "bader_charges_e": {"O90": -1.35, "H98": 0.53, "Zr108": 2.45, "N129": -1.21}, "gap_eV": {"r²SCAN+rVV10": 3.32, "HSE06-D3(BJ)": 4.14}, "dipole_e_Å": 0.42, "other_bonds_since_the_reactants": "O65–La81, La74–O100, La75–O86, La78–O89, La80–O86 and La81–O93 formed, and O65–La75, O71–La73, La74–O86, La77–O89, La78–O93, La80–O100 and La81–O86 parted"}, {"state": "the path's end", "is": "a minimum", "energy_eV": -0.25, "lengths_Å": {"H98–N129": 1.02, "Zr108–O90": 2.11, "O90–H98": 2.09, "Zr108–N129": 2.7}, "bonded_neighbours_Å": {"O90": "Zr108 2.11, La78 2.47, La81 2.50, La73 2.90", "H98": "N129 1.02", "Zr108": "O93 1.97, O90 2.11, O100 2.17, N120 2.22, N129 2.70, C110 2.64, C111 2.65, C109 2.70, C112 2.72, C113 2.75", "N129": "H98 1.02, C130 1.46, C128 1.47, Zr108 2.70"}, "bader_charges_e": {"O90": -1.35, "H98": 0.39, "Zr108": 2.49, "N129": -1.09}, "gap_eV": {"r²SCAN+rVV10": 3.21, "HSE06-D3(BJ)": 3.82}, "dipole_e_Å": 0.23, "other_bonds_since_the_reactants": "O65–La81, La74–O100, La75–O86, La78–O89, La80–O86 and La81–O93 formed, and O65–La75, O71–La73, La74–O86, La77–O89, La78–O93, La80–O100 and La81–O86 parted"}, {"state": "the surface after the step", "is": "a minimum", "lengths_Å": {"Zr108–O90": 2.02}, "stiff_vibrations_per_cm": [2987], "bonded_neighbours_Å": {"O90": "Zr108 2.02, La78 2.38, La81 2.61", "Zr108": "O93 1.95, O90 2.02, O100 2.16, N120 2.23, C111 2.62, C110 2.64, C112 2.67, C109 2.68, C113 2.71"}, "bader_charges_e": {"O90": -1.33, "Zr108": 2.46}, "gap_eV": {"r²SCAN+rVV10": 3.26, "HSE06-D3(BJ)": 3.88}, "band_edges_from_the_vacuum_eV": {"r²SCAN+rVV10": {"highest_filled": -4.61, "lowest_empty": -1.35}, "HSE06-D3(BJ)": {"highest_filled": -5.15, "lowest_empty": -1.27}}, "dipole_e_Å": 0.15, "other_bonds_since_the_reactants": "O65–La81, La74–O100, La75–O86, La77–O93, La78–O89, La80–O86 and La81–O93 formed, and O65–La75, La73–O90, La74–O86, La74–O88, La77–O89, La78–O93, La80–O100 and La81–O86 parted"}, {"state": "the leaving gas", "is": "a molecule of C₂H₇N", "lengths_Å": {"H98–N129": 1.01}, "bonded_neighbours_Å": {"H98": "N129 1.01", "N129": "H98 1.01, C130 1.45, C128 1.45"}, "bader_charges_e": {"H98": 0.34, "N129": -1.03}, "homo_lumo_gap_eV": {"r²SCAN+rVV10": 5.15, "HSE06-D3(BJ)": 5.6}}]}, "structures": {"about": "Positions in Å of the reacting groups and the atoms that hold them, with the vacuum along +z. The slab is periodic in its plane, so two bonded atoms may be printed a cell apart. The minima and saddles are r²SCAN+rVV10's.", "the path's start": "La73 8.11 4.43 15.96; La78 5.85 0.77 15.73; La81 9.93 1.21 15.69; O90 7.69 2.07 16.68; H98 7.49 1.96 17.64; Zr108 8.57 -0.08 18.92; C128 7.44 3.07 19.59; N129 7.26 1.65 19.41; C130 5.95 1.30 19.92; H131 7.37 3.38 20.65; H132 6.65 3.64 19.06; H133 8.41 3.41 19.22; H134 5.85 1.53 21.00; H135 5.14 1.88 19.42; H136 5.73 0.24 19.79", "the saddle": "La73 8.10 4.35 16.01; La78 5.92 0.80 15.76; La81 9.91 1.21 15.67; O90 7.76 1.95 16.81; H98 7.31 1.93 17.97; Zr108 8.60 0.02 18.82; C128 7.45 3.27 19.56; N129 7.18 1.88 19.23; C130 5.89 1.52 19.80; H131 7.48 3.45 20.65; H132 6.65 3.92 19.16; H133 8.40 3.60 19.14; H134 5.90 1.60 20.90; H135 5.08 2.19 19.46; H136 5.63 0.49 19.55", "the path's end": "La73 8.10 4.34 16.00; La78 5.93 0.77 15.76; La81 9.94 1.17 15.63; O90 7.89 1.62 17.00; H98 6.38 2.03 18.39; Zr108 8.42 0.28 18.54; C128 7.01 3.54 19.52; N129 6.63 2.13 19.37; C130 5.47 1.83 20.20; H131 7.22 3.77 20.56; H132 6.21 4.22 19.18; H133 7.92 3.74 18.95; H134 5.74 1.89 21.26; H135 4.64 2.53 20.03; H136 5.13 0.81 20.00"}, "notes_on_the_results": {"doubts": ["By the path's start, La75–O86 and La80–O86 formed, and O65–La75 parted too. The equation doesn't show that, and the energies include it.", "By the surface after the step, La77–O89 parted too. The equation doesn't show that, and the energies include it.", "The step draws O100 and O90, which are to hold Zr108, from 4.2 to 2.6 Å apart. Its energies include any strain of that, and may be far lower at a closer pair.", "This path's product lies 0.5 eV above the lowest that was found in r²SCAN+rVV10, so the rise to it is this path's alone, and the step's may be far lower."]}, "run_times": ["search for the lowest product with the learned potential PET-MAD and D3(BJ), 2 runs (136 to 146 atoms): 751 to 1,022 s each on 16 vCPUs (AMD EPYC).", "first guesses at the step's saddles with the learned potential PET-MAD and D3(BJ), 2 runs (136 to 146 atoms): 747 to 808 s each on 16 vCPUs (AMD EPYC).", "relaxations with a learned potential, and not DFT, 2 runs (126 to 136 atoms): 31 to 71 s each on one shared H100.", "checks of the proposed structures with the learned potential PET-MAD and D3(BJ), 3 runs (136 to 146 atoms): 81 to 281 s each on 8 vCPUs (AMD EPYC, Intel Xeon).", "r²SCAN+rVV10 relaxation in our DFT code, with the learned potential PET-MAD choosing the steps, 11 runs (108 to 136 atoms): 58 to 321 s each on 16 vCPUs (AMD EPYC, Intel Xeon).", "r²SCAN+rVV10 single point in our DFT code, with a search for lower electronic states, 16 runs (108 to 136 atoms): 65 to 335 s each on 16 vCPUs (AMD EPYC, AMD EPYC 9755, Intel Xeon, Intel Xeon 6975P-C).", "r²SCAN+rVV10 relaxation of a molecule in our DFT code, with the learned potential PET-MAD choosing the steps (38 atoms): 38 s on 16 vCPUs (AMD EPYC).", "r²SCAN+rVV10 single point of a molecule in our DFT code, with a search for lower electronic states (38 atoms): 39 s on 16 vCPUs (AMD EPYC).", "relaxations with the learned potential PET-MAD and D3(BJ), 2 runs (126 to 136 atoms): 89 to 168 s each on 16 vCPUs (Intel Xeon).", "search for the step's paths with the learned potential PET-MAD and D3(BJ) (136 atoms): 6,075 s on 16 vCPUs (AMD EPYC).", "searches for saddles and their ends with a learned potential, and not DFT, 3 runs (136 atoms): 23 to 350 s each on one shared H100.", "turning groups about their bonds, with no energies: 3 s on 4 vCPUs (AMD EPYC).", "r²SCAN+rVV10 search for saddles and their ends in our DFT code, with the learned potential PET-MAD choosing the steps (136 atoms): 1,825 s on 16 vCPUs (Intel Xeon).", "r²SCAN+rVV10 relaxation of a molecule in our DFT code, with the learned potential PET-MAD choosing the steps, 2 runs (10 atoms): 26 to 39 s each on 8 vCPUs (AMD EPYC, Intel Xeon).", "r²SCAN+rVV10 single point of a molecule in our DFT code, with a search for lower electronic states, 2 runs (10 atoms): 25 to 44 s each on 8 vCPUs (AMD EPYC, AMD EPYC 9755).", "rev-vdW-DF2 single point in our DFT code, with a search for lower electronic states, 2 runs (126 to 136 atoms): 88 to 123 s each on 16 vCPUs (Intel Xeon).", "RPBE single point in our DFT code, with a search for lower electronic states, 2 runs (126 to 136 atoms): 68 to 261 s each on 16 vCPUs (Intel Xeon).", "HSE06-D3(BJ) single point in our DFT code, with a search for lower electronic states, 2 runs (126 to 136 atoms): 16 to 24 s each on one H100.", "ωB97M-V single point in our DFT code, with a search for lower electronic states, 2 runs (126 to 136 atoms): 35 to 44 s each on one H100.", "rev-vdW-DF2 single point of a molecule in our DFT code, with a search for lower electronic states (10 atoms): 20 s on 8 vCPUs (AMD EPYC).", "RPBE single point of a molecule in our DFT code, with a search for lower electronic states (10 atoms): 13 s on 8 vCPUs (AMD EPYC).", "HSE06-D3(BJ) single point of a molecule in our DFT code, with a search for lower electronic states (10 atoms): 24 s on 8 vCPUs (AMD EPYC).", "ωB97M-V single point of a molecule in our DFT code, with a search for lower electronic states (10 atoms): 57 s on 8 vCPUs (AMD EPYC).", "rev-vdW-DF2 single points on 4 structures in our DFT code, with a search for lower electronic states (136 atoms): 973 s on 16 vCPUs (Intel Xeon).", "RPBE single points on 4 structures in our DFT code, with a search for lower electronic states (136 atoms): 199 s on 16 vCPUs (AMD EPYC).", "HSE06-D3(BJ) single points on 4 structures in our DFT code, with a search for lower electronic states (136 atoms): 61 s on one H100.", "ωB97M-V single points on 4 structures in our DFT code, with a search for lower electronic states (136 atoms): 169 s on one H100.", "r²SCAN+rVV10 force constants by finite differences in our DFT code, 5 runs (126 to 136 atoms): 381 to 3,167 s each on 16 vCPUs (AMD EPYC, Intel Xeon).", "r²SCAN+rVV10 force constants by finite differences in our DFT code (10 atoms): 162 s on 8 vCPUs (AMD EPYC)."]}